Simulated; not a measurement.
{"fragment": "Cl", "formula": "Cl", "covered_by": "CH3*, 6 in the cell, or 6.6 a nm²", "face": "CoAl(110)", "about": "Part of a network of reactions for the thermal atomic layer deposition of CoAl on itself. The slab was cut from the crystal at rev-vdW-DF2's lattice (a = 2.839 Å), and is 6.2 Å thick, with its lowest 50% of atoms held and Al and Co outermost. It's the face that NiAl and RhAl have lowest in rev-vdW-DF2, and its surface energy is 5% above that of CoAl's own lowest, (210), at the middle of the film's range of chemical potentials. In rev-vdW-DF2's tests of this slab with Cl, CO and an adatom, a finer k-mesh than the energies' moved an energy of adsorption by up to 0.02 eV (0.8%), a wider cell (where the site was the same) by 0.006 eV (0.3%), and more held layers by 0.04 eV (1.9%), where the percentages are of those energies' mean size. The clean slab has no moment in rev-vdW-DF2, but r²SCAN+rVV10 has a magnetic state that is 41 meV an atom lower, which isn't used.", "method": "Plane-wave PAW DFT in our DFT code. rev-vdW-DF2 made the structures and vibrations, from starts that learned potentials proposed, and r²SCAN+rVV10, optB88-vdW and RPBE are single points on those structures. optB88-vdW is close kin to rev-vdW-DF2, so their agreement shows little. RPBE has no dispersion, so it binds large fragments too weakly, to the slab and to each other. A star marks what is adsorbed. Energies are electronic, with no zero-point energy unless they say so. PET-MAD ran with D3 dispersion. The slab is Al32Co32, with its lowest 32 atoms held, in a cell of 0.91 nm² by 22.5 Å, with a dipole correction. Its k-mesh is 2×2 shifted for structures and 3×3 shifted for energies, which are extrapolated from a Gaussian smearing of 0.2 eV. Each energy had a search for lower electronic states. rev-vdW-DF2's also tested for a magnet, and the other methods have spin only where it found one. In a bond or a structure the slab's atoms are marked (s) and the layer's (l), and z is from the slab's highest atom under the layer alone. Atoms count as bonded within 1.22 times the sum of their covalent radii plus 0.1 Å, and hollows of different stacking aren't told apart. Wavenumbers are with the slab held still, so by the reduced mass the stretch of a bond to one of its atoms is too low, by up to about half where that atom is much the lighter. The layer is held still too, so the stretch of a heavy atom's bond to one of its light atoms can be several times too low. The layer's copies are spectators, and whatever the equation names is added to them. Every structure has that same count, which stay whole on the slab but are arranged anew, and its energy is taken against the layer alone, as its own search arranged it, which needn't be the lowest way. What is added can squeeze the spectators into the rest of a small cell, which can cost more than on a wide face at this coverage. Only a metal atom that is added, bare or in a complex, may bond to spectators, and not if one of its ligands is their like. Any other bond to one counts as another species, and so as another step. Whether such a layer would form, or last at a process's temperature, isn't tested here.", "the_layer_alone_in_rev-vdW-DF2": {"copies_by_their_bonds": {"C to 1 Al and 1 Co": 2, "C to 1 Co": 2, "C to 1 Al and 2 Co": 2}}, "known_errors": ["Against 9 binding energies of H, O and small molecules on Ru, Rh and Ir, derived from measurements, the mean absolute error was 0.33 eV (29% of the mean size) in rev-vdW-DF2, 0.49 (43%) in r²SCAN+rVV10, 0.33 (29%) in optB88-vdW and 0.29 (25%) in RPBE. In rev-vdW-DF2, all of them were too strong. RPBE's error is mostly that of NH₃ and two alkanes, which it binds too weakly or not at all. In rev-vdW-DF2, 7 differences between them of over 0.2 eV (0.61 on average) were 25% off, and 100% had the right sign. So rev-vdW-DF2 missed our pass mark (0.2 eV and 25%, with differences under 50% off and 85% right in sign). Trends between faces are barely tested. No measured case had a halogen, a precursor or a large ligand, or was on Mo or a compound.", "That check is of clean faces. Among spectators only two values were checked, water's binding among O on Ru and CO's barrier to burning among O on Rh (with 0.44 of a layer, against the measured 0.5), and the mean absolute error was 0.18 eV (20% of the mean size) in rev-vdW-DF2, 0.33 (37%) in r²SCAN+rVV10, 0.18 (21%) in optB88-vdW and 0.27 (30%) in RPBE. These are too few for a pass.", "A lower arrangement may exist. A fragment that is no step's reactant has seldom had such a start.", "Of 161 random states and tops on covered faces, a search twice as long from another seed found one lower by over 0.1 eV for 29 (18%), by 1.12 eV at most, and only a higher one for 25. It found one for 1 of the 2 that had none.", "In 14 random cases with no spin in the narrower cells, VASP's r²SCAN+rVV10 gave the saddles' heights over their two ends within 0.008 eV of this program's on average (1.0% of their mean size), and 0.04 eV at worst."], "search": "The learned potential PET-MAD relaxed 72 starts, and then 32 changes to the lowest. Another learned potential relaxed the lowest again. DFT relaxed 5 of the proposed structures.", "reaction": "Cl(g) → Cl*", "its_energy_eV": {"covered": {"rev-vdW-DF2": -3.16, "r²SCAN+rVV10": -3.18, "optB88-vdW": -3.18, "RPBE": -2.42, "range": "0.76 eV, 25% of their mean size (0.02 eV without RPBE)", "signs": "agree"}, "clean": {"rev-vdW-DF2": -3.82, "r²SCAN+rVV10": -3.99, "optB88-vdW": -3.75, "RPBE": -3.24}}, "rise_from_the_clean_face_eV": {"rev-vdW-DF2": 0.66, "r²SCAN+rVV10": 0.81, "optB88-vdW": 0.57, "RPBE": 0.82, "range": "0.25 eV, 35% of their mean size (0.24 eV without RPBE)", "signs": "agree"}, "in_rev-vdW-DF2": {"bonded": "Cl to 1 Al and 1 Co", "bonded_on_the_clean_face": "Cl to 1 Al and 2 Co", "bonds_to_the_slab_Å": {"Cl1–Co(s)": [2.31], "Cl1–Al(s)": [2.42]}, "bader_charge_e": -0.69, "work_function_eV": {"the_layer_alone": 4.19, "with_it": 4.43}, "wavenumbers_cm-1": "131 146 223", "to_the_nearest_spectators_Å": ["Cl1–H(l) 2.63", "Cl1–H(l) 2.95", "Cl1–C(l) 3.20"], "structure_Å": "Cl1 0.00 0.00 1.93; Al(s) 0.49 -1.38 0.01; Co(s) -0.44 0.93 -0.13; H(l) 2.55 0.65 2.12; H(l) 0.73 -2.82 2.42; C(l) -2.98 -1.14 1.76"}, "run_times": ["a search for a fragment's layers with the learned potential PET-MAD (116 atoms): 4,839 s on 16 vCPUs (AMD EPYC).", "anneals by molecular dynamics, and relaxations with a learned potential, and not DFT (88 atoms): 26 s on one shared H100.", "relaxations with a learned potential, and not DFT, 2 runs (88 to 89 atoms): 1 to 2 s each on one shared H100.", "rev-vdW-DF2 relaxation of a slab in our DFT code, 10 runs (88 to 89 atoms): 81 to 422 s each on 16 vCPUs (AMD EPYC, Intel Xeon).", "rev-vdW-DF2 single point on a slab in our DFT code, with a search for lower electronic states, 3 runs (88 to 89 atoms): 22 to 1,370 s each on 16 vCPUs (AMD EPYC, Intel Xeon).", "a search for a fragment's poses with the learned potential PET-MAD (65 atoms): 54 s on 16 vCPUs (AMD EPYC).", "a search for a fragment's poses among spectators with the learned potential PET-MAD (89 atoms): 252 s on 16 vCPUs (Intel Xeon).", "r²SCAN+rVV10 single point on a slab in our DFT code, with a search for lower electronic states, 2 runs (88 to 89 atoms): 75 to 98 s each on 16 vCPUs (AMD EPYC).", "optB88-vdW single point on a slab in our DFT code, with a search for lower electronic states, 2 runs (88 to 89 atoms): 39 to 96 s each on 16 vCPUs (AMD EPYC, Intel Xeon).", "RPBE single point on a slab in our DFT code, with a search for lower electronic states, 2 runs (88 to 89 atoms): 31 to 34 s each on 16 vCPUs (AMD EPYC, Intel Xeon).", "rev-vdW-DF2 force constants of an adsorbate by finite differences in our DFT code (89 atoms): 54 s on 16 vCPUs (AMD EPYC)."]}